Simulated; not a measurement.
{"formula": "AgNbMoO6", "space_group": "P-31c", "property": "band gap", "method": {"name": "HSE06, without phonons or spin–orbit coupling, but for the values that name the coupling", "program": "dft", "known_error": "In our tests on 25 oxides of early transition metals to which it gave 2 to 4 eV, HSE06 missed the measured gap, mostly an edge of absorption, by 0.4 eV on average, and was usually too wide."}, "notes": ["HSE06's band edges were sought on its k-mesh, at points where the ground state's bands lie at or near their edges, and where its own levels pointed to a narrower gap. So a place that symmetry doesn't fix is usually taken from those bands, and is only rough.", "Coordinates of k are in the reciprocal axes of the conventional cell."], "values": {"band_gap_eV": 2.01, "gap_type": "indirect", "valence_top_at": "M", "conduction_bottom_at": "near k = (0.33, 0.33, 0.48)", "least_direct_gap_eV": 2.2, "least_direct_gap_at": "near k = (0.37, 0.25, 0.27)", "band_gap_with_spin_orbit_eV": 1.98}, "structure": {"cell": {"a": 5.216, "c": 9.868}, "sites": [["Ag", "2b", 0, 0, 0], ["Nb", "2c", "1/3", "2/3", 0.25], ["Mo", "2d", "2/3", "1/3", 0.25], ["O", "12i", 0.0093, 0.3834, 0.6412]], "relaxed_in": "r²SCAN", "starting_structure": "a calculated one from the Alexandria database"}, "ground_state": {"method": "r²SCAN", "program": "dft", "energy_above_hull_meV_per_atom": 87, "band_gap_eV": 1.14, "magnetic_order": "none"}, "notes_on_the_results": {"notes": ["The gap with spin–orbit coupling is HSE06's, less the 0.03 eV that the coupling takes from the gap in r²SCAN on this structure."]}, "run_times": {"this_property": ["HSE06 single point with band energies (18 atoms, 75 k-points, bands at 5 k-points): 36 s on 16 vCPUs (AMD EPYC).", "r²SCAN+SOC single point with band energies (18 atoms, 48 k-points, with a search for the band edges over many further k-points): 12 s on 16 vCPUs (AMD EPYC).", "Together these used 13 vCPU-minutes.", "Of these, the runs added for a study of the band edges with spin–orbit coupling (methods run: r²SCAN+SOC) used 3.2 vCPU-minutes.", "A calculation may also rest on runs that weren't added for it."]}}